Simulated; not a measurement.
{"formula": "RbSeO2F", "space_group": "P2_1/m", "property": "refractive index and optical absorption", "method": {"name": "r²SCAN by independent particles, moved to HSE06's gap, without excitons, local fields, phonons or spin–orbit coupling", "program": "dft", "known_error": "In our tests on 54 crystals with direct gaps over 1.2 eV, it missed the refractive index measured below the gap by 3% on average, while Abbe numbers were about a quarter too high, and absorption near the edge was often only half the measured."}, "notes": ["Local fields, which are strong in a molecule or a molecular ion, would lower the index most along its bonds, and can halve the birefringence.", "Coordinates of k are in the reciprocal axes of the conventional cell.", "The remaining notes are on the crystal's structure and ground state.", "The gap in r²SCAN is typically 20 to 30% too narrow, by our tests."], "structure": {"cell": {"a": 4.665, "b": 6.206, "c": 7.306, "beta": 106.83}, "sites": [["Rb", "2e", 0.1691, 0.25, 0.32], ["Se", "2e", 0.4136, 0.25, 0.8508], ["O", "4f", 0.3432, 0.0372, 0.7118], ["F", "2e", 0.8356, 0.25, 0.9041]], "relaxed_in": "r²SCAN", "starting_structure": "a calculated one, made by putting other elements into a structure from the Materials Project or the Crystallography Open Database and relaxing it with the learned potential PET-OMat"}, "values": {"refractive_index_at_long_wavelengths": 1.61, "electronic_permittivity": 2.6, "refractive_index_at_589_nm": 1.64, "refractive_index_at_589_nm_by_polarisation": {"at 20° from c": 1.54, "at 36° from a": 1.65, "along b": 1.72}, "birefringence_at_long_wavelengths": 0.163, "birefringence_at_589_nm": 0.176, "abbe_number": 37, "onset_of_direct_absorption_at_1_per_μm_eV": 4.97, "onset_above_band_gap_eV": 0.01, "onset_of_direct_absorption_at_10_per_μm_eV": 5.12, "direct_absorption_at_589_nm_per_μm": 0, "efficiency_of_an_ideal_solar_cell_0.5_μm_thick_by_direct_absorption_percent": 0.0}, "ground_state": {"method": "r²SCAN", "program": "dft", "energy_above_hull_meV_per_atom": 0, "magnetic_order": "none"}, "notes_on_the_results": {"notes": ["Every transition is moved up by 1.03 eV, which makes the least direct gap 4.97 eV, as in HSE06. That is also its band gap, to within 0.02 eV.", "The transition across r²SCAN's least direct gap, at the zone-boundary point k = (0.5, 0, −0.5), is weak: its Kane energy 2|p|²/m is 0.63 eV, as a mean over polarisations. The first transition at that point whose mean Kane energy is 1 eV or more lies 2.03 eV higher.", "Some polarisation reaches 1 per μm at 4.97 eV, and at 5.60 eV all of them do, a spread of 0.63 eV. The first polarisation lies perpendicular to the bc plane and the last along b, 90° apart.", "Up to 12 eV, the mean ε₂, smoothed by 0.1 eV, has 6 peaks, of which the lowest in energy and the most prominent are 0.74 at 5.3 eV, 3.1 at 7.4 eV, 2.2 at 10.2 eV and 2.5 at 11.4 eV.", "The onsets share the error of HSE06's gap. In our tests on crystals other than halides to which it gave 4 to 6 eV, HSE06 missed 14 measured band gaps by 0.4 eV on average, nearly always too narrow, and 28 edges of absorption by as much, either way."]}, "run_times": {"this_property": ["HSE06 single point with band energies (10 atoms, 36 k-points, bands at 8 k-points): 19 s on 16 vCPUs (Intel Xeon).", "r²SCAN single point with independent-particle optics (10 atoms, 90 k-points, 45-point k-mesh for the optics, 84 bands, k·p interpolation between the k-points): 46 s on 4 vCPUs (Intel Xeon).", "r²SCAN single point with independent-particle optics (10 atoms, 90 k-points, 1 k-point for the optics, 21 empty bands): 17 s on 4 vCPUs (Intel Xeon).", "Together these used 9.3 vCPU-minutes."]}}